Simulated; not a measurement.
{"material": "amorphous SiO₂/largely crystalline HfO₂ with an oxide layer of 50% Nb and 50% Tm, at 10.9×10¹⁴ cations/cm²", "family": "thinner and thicker dipole layers between amorphous silica and largely crystalline hafnia", "design": {"dopant": "Nb", "codopant": "Tm", "share": 50, "cations": 12}, "added_cations_1e14_per_cm2": {"Nb": 5.44, "Tm": 5.44}, "method": "Learned potentials made this structure. NEP89 quenched the two films, and PET-MAD relaxed them, and then, with every mass set to 25 u, melted the middle of the stack at 5000 K, held it at 3200 K for 4.5 ps, cooled it to 1400 K in 9 ps and then to 100 K, and relaxed it. r²SCAN in our DFT code at 500 eV (PAW, Γ point, dipole correction) then relaxed it for up to 12 steps, towards 0.12 eV/Å. Atoms tagged 0 stayed where the potentials put them, and those tagged 2 moved as one body. The undoped stacks' and crystalline oxides' values were calculated beforehand in our DFT code, with the same PAW files. A threshold shift is the vacuum step of a blank, which is the same stack with a layer of HfO₂, less this stack's. The learned potential is poor for open 4f shells, so it melted Lu in place of Tm, and only the DFT relaxation tells the two apart. There Tm is trivalent, with its 4f electrons held in the core, so their levels are left out of the gap. The blank's layer has as many cations as this one. What HSE06 adds to the blank is taken from a blank with eight. No cell was tested for whether bonds still join the silica to the hafnia.", "check_against_measurements": "At this dose the method failed its check. With La, Al and Y, mean shifts from the blank were 0.37 V off, where predicting no shift gives 0.29, though the three came out in the measured order. From the stack with no layer, which wasn't the check's zero, they were 0.20 V off. The measured values were interpolated or scaled from other doses, and the other elements and quantities are unchecked at this one. No measured shift was compared for Nb. No measured shift was compared for Tm.", "limits": "There is no silicon channel, gate metal or fixed charge, and the layer was put at the interface by hand. The potentials have no explicit long-range electrostatics. PET-MAD's energies favour large dipoles more than r²SCAN's do, so it probably exaggerates differences between layers. The slab's free faces can set its gap. The melt's height is fixed by an assumed volume for each oxide, which the added thickness mostly repeats.", "note": "This is one small glass. Its step scatters from glass to glass by 0.6 to 1.2 V, depending on the layer, so only the mean of many is a prediction. A state's shares are as our DFT code divides it among the atoms, and another division would give other shares.", "caution": "Some of these results are doubtful; see the notes after them.", "zero_of_the_shifts": "The blank only adds HfO₂ to HfO₂, which should shift nothing, yet its vacuum step lies 0.41 ± 0.05 V from that of the stack with no layer, for an unknown cause. So the zero of these shifts is unsure by about that much, and those from the blank were mostly more negative than the measured ones. This layer's mean shift is negative from the blank and positive from the stack with no layer, so the calculation doesn't show which way it moves a threshold.", "threshold_shift_of_all_cells_V": {"mean": -0.107, "standard_error": 0.078, "cells": 128, "mean_from_the_stack_with_no_layer": 0.303}, "r2SCAN": {"vacuum_step_hafnia_less_silica_eV": -1.892, "slab_gap_eV": 2.923, "highest_filled_state_shares": {"O": 0.95, "Si": 0.03, "Hf": 0.0, "Tm": 0.02, "Nb": 0.0}, "lowest_empty_state_shares": {"O": 0.33, "Si": 0.01, "Hf": 0.02, "Tm": 0.0, "Nb": 0.64}, "threshold_shift_V": 0.641, "largest_force_left_eV_per_angstrom": 0.771, "dopants": {"Nb": {"effective_coordination_number": 4.84, "oxygen_bond_angstrom": 1.941, "share_of_its_oxygens_on_Si": 0.3, "share_of_its_oxygens_on_Hf": 0.6}, "Tm": {"effective_coordination_number": 5.07, "oxygen_bond_angstrom": 2.196, "share_of_its_oxygens_on_Si": 0.48, "share_of_its_oxygens_on_Hf": 0.41}}, "Si_O_Si_bridges": 38, "oxygens_on_one_Si": 20, "O_O_bonds": 0}, "structure_from_the_learned_potentials": {"cell_angstrom": [10.5, 10.5, 31.0], "elements": "O O O O Si O O Si Si Si O O Si O O O O Si Si O O O O O Si Si O Si O O O O O Si Si Si O Si Si Si Si O O O O O O Si O O O O O O O O O O Si Si Si O O Si O O Si O O O Si O O O Hf O O Hf O O O Hf O O Hf O Hf Hf O O O O Hf Hf Hf O O O Hf Hf O O O O O O O Hf Hf Hf Hf O O Hf Hf O O O O Hf O O Hf Hf O Hf O Hf O O O Hf O O O O O O Hf O O O O O O O O O O O O O Tm Tm Tm O O O O Tm O O Nb Nb Nb O O O O Tm Nb O O O O Nb Nb Tm O O", "tags": "010010111110011101101110100110101000000001110010011010100001000001101110212112121222212221121112211222222211111112221111121121121212121222221211111111111111111111111111111111111111", "positions_angstrom": [[6.782, 2.084, 7.49], [9.921, 8.344, 10.784], [2.41, 1.189, 8.288], [6.141, 0.869, 5.251], [0.591, 7.803, 15.024], [6.708, 7.78, 6.519], [6.076, 6.848, 12.137], [6.089, 10.117, 16.836], [9.961, 4.8, 9.682], [6.96, 8.192, 12.033], [0.154, 6.417, 15.755], [4.824, 8.987, 5.372], [7.979, 6.825, 6.937], [3.478, 0.407, 10.929], [6.044, 2.557, 15.001], [0.838, 4.4, 10.441], [10.348, 5.186, 8.173], [2.351, 0.573, 9.775], [8.75, 7.56, 9.889], [9.706, 1.882, 7.893], [8.855, 9.245, 17.725], [8.34, 7.81, 12.824], [9.116, 6.025, 10.302], [5.014, 4.557, 7.688], [3.286, 0.588, 12.545], [10.426, 5.354, 6.557], [1.465, 5.712, 6.105], [10.232, 9.959, 17.215], [1.99, 9.514, 9.407], [2.702, 5.34, 8.383], [8.932, 3.559, 9.86], [10.083, 3.88, 6.001], [2.692, 4.126, 15.046], [9.359, 0.531, 8.727], [7.016, 2.098, 5.878], [4.957, 0.007, 5.979], [5.346, 5.989, 5.429], [6.513, 0.741, 8.348], [1.21, 9.049, 8.011], [5.143, 7.518, 6.039], [9.977, 2.309, 6.347], [7.365, 8.192, 10.431], [0.778, 4.232, 16.935], [6.019, 0.623, 18.103], [9.336, 6.486, 6.062], [7.905, 10.429, 8.366], [4.897, 5.907, 9.981], [2.366, 6.455, 7.256], [0.948, 1.643, 6.012], [6.381, 9.549, 12.598], [6.288, 1.381, 9.839], [7.331, 5.355, 7.126], [0.307, 7.849, 13.451], [8.602, 1.874, 5.538], [3.476, 3.679, 9.978], [1.222, 7.476, 7.801], [6.362, 3.542, 5.478], [3.753, 7.246, 6.902], [2.174, 0.802, 6.692], [5.532, 5.512, 11.45], [5.979, 4.816, 6.407], [10.334, 9.829, 8.286], [5.356, 10.391, 7.577], [4.13, 4.898, 9.004], [1.809, 9.721, 6.664], [4.546, 4.922, 12.519], [2.075, 3.402, 10.803], [3.577, 0.885, 5.871], [9.202, 1.006, 10.247], [3.681, 9.867, 13.496], [9.72, 8.549, 12.431], [8.545, 7.534, 8.257], [7.636, 5.486, 23.923], [4.422, 9.056, 19.715], [2.384, 6.605, 24.219], [1.983, 9.344, 20.77], [9.5, 9.224, 21.381], [9.386, 1.353, 24.221], [7.365, 9.182, 19.798], [7.633, 8.012, 23.731], [6.081, 6.387, 18.427], [4.134, 4.021, 25.319], [4.126, 2.765, 23.736], [5.884, 7.978, 25.682], [2.383, 1.356, 24.221], [0.11, 1.677, 19.949], [5.886, 6.604, 24.214], [4.133, 9.27, 25.317], [2.386, 5.171, 25.749], [4.827, 10.242, 15.814], [7.961, 6.534, 16.594], [0.631, 8.011, 23.733], [7.638, 8.106, 21.579], [0.66, 2.581, 18.227], [2.458, 5.443, 20.352], [5.887, 5.169, 25.743], [0.632, 2.762, 23.738], [1.055, 3.993, 19.739], [2.279, 5.75, 16.285], [5.885, 1.354, 24.219], [9.385, 2.726, 25.691], [2.382, 7.978, 25.689], [5.884, 10.418, 25.746], [2.385, 10.42, 25.747], [4.134, 0.239, 23.927], [7.634, 2.762, 23.735], [5.821, 1.797, 21.964], [9.507, 5.533, 20.165], [7.802, 2.675, 21.64], [0.625, 2.799, 21.571], [3.86, 2.555, 21.585], [7.239, 0.244, 15.86], [3.974, 0.984, 20.205], [0.634, 9.267, 25.318], [7.635, 9.266, 25.316], [9.385, 10.416, 25.747], [5.897, 9.417, 21.832], [9.416, 1.548, 22.168], [1.729, 0.982, 12.915], [5.895, 0.185, 20.194], [9.175, 4.162, 18.57], [7.635, 0.237, 23.929], [4.375, 7.988, 21.559], [4.296, 7.406, 18.072], [9.383, 7.975, 25.685], [0.633, 8.079, 21.662], [2.536, 6.936, 22.04], [7.636, 4.02, 25.316], [4.101, 3.928, 20.018], [9.383, 5.169, 25.745], [2.376, 4.052, 21.859], [0.635, 4.018, 25.322], [4.23, 6.511, 20.06], [5.883, 2.729, 25.687], [2.241, 1.52, 22.103], [0.635, 0.235, 23.928], [0.636, 5.484, 23.929], [2.383, 2.729, 25.693], [9.386, 6.603, 24.216], [4.126, 8.014, 23.733], [7.606, 1.375, 20.128], [4.133, 5.488, 23.928], [2.012, 1.345, 15.494], [9.359, 6.794, 22.093], [2.513, 6.143, 18.264], [0.723, 6.556, 20.364], [6.9, 4.281, 20.72], [0.678, 9.73, 18.538], [7.948, 2.116, 12.313], [5.944, 6.874, 22.085], [10.375, 2.683, 13.955], [6.131, 3.619, 18.054], [9.241, 0.031, 19.772], [7.215, 2.333, 16.655], [2.819, 9.828, 15.462], [9.724, 10.082, 12.813], [9.428, 4.008, 21.508], [0.283, 9.256, 15.824], [6.131, 8.568, 17.339], [4.56, 3.662, 14.054], [2.246, 1.384, 18.324], [2.189, 7.659, 15.283], [7.494, 2.652, 10.679], [2.656, 10.218, 19.183], [1.628, 2.607, 14.196], [2.202, 3.449, 12.415], [7.884, 6.757, 20.032], [6.55, 4.246, 11.046], [9.596, 6.666, 18.349], [10.119, 1.389, 12.119], [5.736, 4.737, 19.381], [8.535, 3.885, 16.0], [4.163, 6.356, 16.394], [3.104, 9.151, 17.636], [1.455, 1.847, 10.448], [9.435, 5.149, 16.904], [7.819, 7.547, 18.139], [5.885, 0.472, 14.037], [4.291, 1.773, 13.093], [9.927, 1.083, 17.295]]}, "structure_after_r2SCAN": {"cell_angstrom": [10.5, 10.5, 31.0], "elements": "O O O O Si O O Si Si Si O O Si O O O O Si Si O O O O O Si Si O Si O O O O O Si Si Si O Si Si Si Si O O O O O O Si O O O O O O O O O O Si Si Si O O Si O O Si O O O Si O O O Hf O O Hf O O O Hf O O Hf O Hf Hf O O O O Hf Hf Hf O O O Hf Hf O O O O O O O Hf Hf Hf Hf O O Hf Hf O O O O Hf O O Hf Hf O Hf O Hf O O O Hf O O O O O O Hf O O O O O O O O O O O O O Tm Tm Tm O O O O Tm O O Nb Nb Nb O O O O Tm Nb O O O O Nb Nb Tm O O", "tags": "010010111110011101101110100110101000000001110010011010100001000001101110212112121222212221121112211222222211111112221111121121121212121222221211111111111111111111111111111111111111", "positions_angstrom": [[6.782, 2.084, 7.49], [9.912, 8.301, 10.657], [2.41, 1.189, 8.288], [6.141, 0.869, 5.251], [1.004, 7.228, 14.551], [6.708, 7.78, 6.519], [6.153, 6.614, 12.27], [6.477, 9.331, 16.442], [10.007, 4.727, 9.672], [7.036, 7.943, 12.02], [0.615, 5.806, 15.28], [4.824, 8.987, 5.372], [7.979, 6.825, 6.937], [3.579, 0.399, 10.874], [6.379, 2.011, 15.1], [0.898, 4.343, 10.393], [10.348, 5.186, 8.173], [2.405, 0.538, 9.763], [8.758, 7.442, 9.858], [9.706, 1.882, 7.893], [9.169, 8.345, 17.164], [8.468, 7.644, 12.762], [9.17, 5.939, 10.312], [5.014, 4.557, 7.688], [3.466, 0.535, 12.507], [10.426, 5.354, 6.557], [1.465, 5.712, 6.105], [10.51, 9.156, 16.792], [2.02, 9.491, 9.398], [2.702, 5.34, 8.383], [9.004, 3.471, 9.854], [10.083, 3.88, 6.001], [3.208, 3.629, 14.826], [9.359, 0.531, 8.727], [7.016, 2.098, 5.878], [4.957, 0.007, 5.979], [5.346, 5.989, 5.429], [6.513, 0.741, 8.348], [1.21, 9.049, 8.011], [5.143, 7.518, 6.039], [9.977, 2.309, 6.347], [7.328, 7.9, 10.412], [1.228, 3.483, 16.186], [6.533, -0.28, 17.794], [9.336, 6.486, 6.062], [7.905, 10.429, 8.366], [4.882, 5.81, 10.086], [2.366, 6.455, 7.256], [0.948, 1.643, 6.012], [6.474, 9.344, 12.45], [6.314, 1.352, 9.848], [7.331, 5.355, 7.126], [0.512, 7.41, 13.042], [8.602, 1.874, 5.538], [3.477, 3.614, 9.908], [1.222, 7.476, 7.801], [6.362, 3.542, 5.478], [3.753, 7.246, 6.902], [2.174, 0.802, 6.692], [5.574, 5.318, 11.51], [5.979, 4.816, 6.407], [10.334, 9.829, 8.286], [5.356, 10.391, 7.577], [4.13, 4.898, 9.004], [1.809, 9.721, 6.664], [4.71, 4.589, 12.601], [2.104, 3.325, 10.762], [3.577, 0.885, 5.871], [9.209, 0.95, 10.262], [3.813, 9.754, 13.414], [9.86, 8.332, 12.314], [8.545, 7.534, 8.257], [8.22, 4.29, 23.396], [4.924, 8.047, 19.29], [2.968, 5.41, 23.693], [2.343, 8.229, 20.261], [10.035, 8.001, 20.971], [9.97, 0.158, 23.694], [7.925, 8.114, 19.359], [8.218, 6.817, 23.204], [6.613, 5.499, 17.802], [4.718, 2.826, 24.793], [4.71, 1.569, 23.21], [6.469, 6.782, 25.156], [2.968, 0.161, 23.694], [0.935, 0.593, 19.344], [6.47, 5.408, 23.688], [4.718, 8.075, 24.791], [2.971, 3.976, 25.222], [5.096, 9.609, 15.651], [8.538, 5.838, 15.999], [1.215, 6.816, 23.206], [8.18, 6.993, 21.076], [1.317, 1.591, 17.463], [3.096, 4.294, 19.769], [6.472, 3.974, 25.216], [1.217, 1.567, 23.212], [2.127, 2.74, 18.946], [2.68, 5.239, 15.832], [6.47, 0.158, 23.692], [9.969, 1.531, 25.164], [2.966, 6.783, 25.162], [6.469, 9.222, 25.219], [2.97, 9.224, 25.22], [4.718, -0.956, 23.4], [8.218, 1.566, 23.208], [6.433, 0.65, 21.455], [9.89, 4.416, 19.692], [8.441, 1.589, 21.14], [1.326, 1.65, 20.98], [4.487, 1.486, 21.095], [7.556, -0.461, 15.464], [4.511, -0.04, 19.717], [1.218, 8.072, 24.791], [8.219, 8.071, 24.789], [9.97, 9.221, 25.221], [6.458, 8.274, 21.393], [10.053, 0.334, 21.572], [1.889, 0.847, 12.887], [6.462, -0.856, 19.762], [9.99, 3.139, 18.051], [8.22, -0.958, 23.402], [4.93, 6.897, 21.075], [4.862, 6.496, 17.566], [9.968, 6.78, 25.159], [1.179, 6.823, 21.123], [3.105, 5.815, 21.496], [8.22, 2.824, 24.789], [4.93, 3.046, 19.841], [9.968, 3.974, 25.218], [2.911, 2.946, 21.35], [1.22, 2.823, 24.795], [4.854, 5.5, 19.502], [6.468, 1.534, 25.16], [2.868, 0.381, 21.61], [1.22, -0.96, 23.401], [1.221, 4.288, 23.402], [2.968, 1.533, 25.166], [9.971, 5.407, 23.689], [4.71, 6.818, 23.206], [8.215, 0.34, 19.632], [4.718, 4.292, 23.401], [2.073, 1.06, 15.497], [9.856, 5.591, 21.554], [3.05, 5.324, 17.778], [1.224, 5.227, 19.878], [7.694, 3.299, 20.483], [0.999, 8.778, 18.052], [8.045, 2.008, 12.338], [6.461, 5.69, 21.546], [10.563, 2.571, 13.829], [6.856, 2.907, 17.954], [9.957, -0.924, 19.559], [7.772, 1.483, 16.527], [3.029, 9.436, 15.393], [10.008, 9.826, 12.803], [10.165, 2.819, 20.912], [0.67, 8.647, 15.383], [6.526, 7.745, 16.842], [5.22, 3.61, 14.312], [2.861, 0.146, 17.623], [2.605, 7.153, 14.809], [7.583, 2.555, 10.698], [3.133, 9.181, 18.748], [1.821, 2.432, 14.098], [2.228, 3.343, 12.363], [8.165, 5.573, 19.538], [6.656, 4.157, 11.012], [9.966, 5.694, 17.953], [10.209, 1.204, 12.126], [6.511, 4.066, 19.245], [8.818, 3.194, 15.721], [4.69, 5.534, 15.794], [3.51, 8.102, 17.245], [1.471, 1.755, 10.456], [9.954, 4.365, 16.396], [8.24, 6.67, 17.587], [5.976, 0.184, 13.93], [4.471, 1.669, 13.119], [10.201, 0.265, 16.915]]}, "notes_on_the_results": {"known_limit": "Where our DFT code holds a lanthanide's 4f shell in the core, it uses pslibrary's PAW files with an added f projector. That projector was set by agreement with VASP, so a repeat in VASP isn't wholly independent. "}, "run_times": ["melt and quench of 2 cells with the learned potential PET-MAD, 64 runs (180 atoms): 2,581 to 5,042 s each on 4 vCPUs (AMD EPYC, Intel Xeon).", "r²SCAN relaxation in our DFT code, 128 runs (180 atoms): 157 to 736 s each on 16 vCPUs (AMD EPYC, Intel Xeon).", "HSE06 single point in our DFT code, 4 runs (180 atoms): 952 to 1,019 s each on 16 vCPUs (AMD EPYC)."]}